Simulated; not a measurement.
{"formula": "Sc4MnZn", "space_group": "P-1", "property": "orbital make-up of the electronic states", "method": {"name": "r²SCAN, with Löwdin's projections of the states", "program": "our DFT code", "known_error": "In our tests on 61 crystals, our DFT code and VASP agreed within 0.05 eV on a centre and 1 point on a share nine times in ten, but another choice of orbitals often changes a share by 10 to 60% of itself, and typically moves a centre by 0.1 eV, or by 0.3 for an early metal's d and 0.7 for a metal's p."}, "notes": ["Our DFT code projects the states on free atoms' orbitals, made orthogonal by Löwdin's method, and our own script averages over energy, so counts and shares are approximate.", "A shell's centre is the mean energy of the middle 80% of its filled states, over all its element's atoms, and its marks are the means around their 10% and 90% points. Its count includes its share of the bonds, so a formally empty shell has one too.", "In our tests against measurement (in arXiv:1505.05245 and arXiv:2007.11150), r²SCAN put the d states of Zn and Cd 1.6 to 3.2 eV too high.", "Energies are from the Fermi level, and states are counted down to −12 eV, or −17 for Sc 3d and Zn 3d. A shell may have gaps between its marks, so its centre is a mean and needn't be a level. Weight in a distant band can pull a mark far out, and the centre too.", "Densities of states are of both spins, and are converged to about 5%, except beside narrow peaks and in dips. Those at the Fermi level are averaged over about 0.1 eV, so beside a steep edge they take in its tail.", "The rest of the states lies in shells that aren't named, such as most elements' outer s, or in no orbital, as between the atoms. Most metals' empty p shells aren't projected on, so their neighbours' counts and shares take in part of that weight.", "The d shell of Sc is wide enough to take in part of the neighbours' states, so its weight in the filled states and at the Fermi level can be too high.", "The remaining notes are on the crystal's structure and ground state.", "r²SCAN can give a metal moments that are too large, or that the real one lacks, and can choose the wrong order."], "structure": {"cell": {"a": 6.091, "b": 6.104, "c": 7.395, "alpha": 104.81, "beta": 96.78, "gamma": 105.14}, "sites": [["Sc", "2i", 0.0334, 0.3571, 0.3018], ["Sc", "2i", 0.1247, 0.8698, 0.317], ["Sc", "2i", 0.3013, 0.114, 0.0005], ["Sc", "2i", 0.422, 0.3718, 0.6695], ["Mn", "2i", 0.2319, 0.554, 0.9972], ["Zn", "2i", 0.4101, 0.8496, 0.6485]], "relaxed_in": "r²SCAN", "starting_structure": "a guess, made by putting other elements into a known structure and scaling its cell"}, "values": {"filled_shells": {"Sc 3d": {"electrons_per_atom": 2.0, "centre_eV": -1.1, "lower_mark_eV": -3.1, "upper_mark_eV": -0.2}, "Mn 3d": {"electrons_per_atom": 5.6, "centre_eV": -2.82, "lower_mark_eV": -3.5, "upper_mark_eV": -0.9}, "Zn 3d": {"electrons_per_atom": 9.9, "centre_eV": -7.13, "lower_mark_eV": -7.2, "upper_mark_eV": -7.1}}, "states_at_the_fermi_level_per_eV_per_atom": 0.9, "mean_states_per_eV_per_atom_in_ranges_from_the_fermi_level": {"−1.5 to 0 eV": 0.94, "−0.3 to 0 eV": 0.95, "0 to 0.3 eV": 0.86, "0 to 1.5 eV": 1.13}, "shares_at_the_fermi_level_percent": {"Sc 3d": 70, "Mn 3d": 9, "the rest": 20}, "states_at_the_fermi_level_per_eV_per_atom_of_its_element": {"Sc 3d": 0.95, "Mn 3d": 0.5, "Zn 3d": 0.016}}, "ground_state": {"method": "r²SCAN", "program": "our DFT code", "energy_above_hull_meV_per_atom": 67, "magnetic_order": "antiferromagnetic"}, "notes_on_the_results": {"notes": ["Within 1.5 eV of the Fermi level the density of states, per eV and atom and averaged over about 0.1 eV, is highest (1.43) at +1.20 eV. Within 1.5 eV of the Fermi level it is lowest (0.56) at the lower end of that range.", "The remaining notes are on the crystal's structure and ground state.", "The crystal's relaxation began in space group C2/c with 12 atoms in the primitive cell, and didn't keep that symmetry."]}, "run_times": {"this_property": ["Our DFT code, r²SCAN single point with density of states (24 atoms, 108 k-points, 660-point k-mesh for the density of states, spin-polarised): 20 min on 16 vCPUs (Intel Xeon)."]}}